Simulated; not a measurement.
{"formula": "PtAu3", "space_group": "R-3m", "property": "orbital make-up of the electronic states", "method": {"name": "r²SCAN, with Löwdin's projections of the states", "program": "our DFT code", "known_error": "In our tests on 61 crystals, our DFT code and VASP agreed within 0.05 eV on a centre and 1 point on a share nine times in ten, but another choice of orbitals often changes a share by 10 to 60% of itself, and typically moves a centre by 0.1 eV, or by 0.3 for an early metal's d and 0.7 for a metal's p."}, "notes": ["Our DFT code projects the states on free atoms' orbitals, made orthogonal by Löwdin's method, and our own script averages over energy, so counts and shares are approximate.", "A shell's centre is the mean energy of the middle 80% of its filled states, over all its element's atoms, and its marks are the means around their 10% and 90% points. Its count includes its share of the bonds, so a formally empty shell has one too.", "Energies are from the Fermi level, and states are counted down to −12 eV. A shell may have gaps between its marks, so its centre is a mean and needn't be a level. Weight in a distant band can pull a mark far out, and the centre too.", "Densities of states are of both spins, and are converged to about 5%, except beside narrow peaks and in dips. Those at the Fermi level are averaged over about 0.1 eV, so beside a steep edge they take in its tail.", "The rest of the states lies in shells that aren't named, such as most elements' outer s, or in no orbital, as between the atoms. Most metals' empty p shells aren't projected on, so their neighbours' counts and shares take in part of that weight.", "These states are calculated without spin–orbit coupling, which would split Au 5d and Pt 5d."], "structure": {"cell": {"a": 2.862, "c": 28.552}, "sites": [["Pt", "3a", 0, 0, 0], ["Au", "3b", 0, 0, 0.5], ["Au", "6c", 0, 0, 0.2515]], "relaxed_in": "r²SCAN", "starting_structure": "a calculated one from the Alexandria database"}, "values": {"filled_shells": {"Pt 5d": {"electrons_per_atom": 9.1, "centre_eV": -2.72, "lower_mark_eV": -5.5, "upper_mark_eV": -0.8}, "Au 5d": {"electrons_per_atom": 9.7, "centre_eV": -4.31, "lower_mark_eV": -6.5, "upper_mark_eV": -2.0}}, "states_at_the_fermi_level_per_eV_per_atom": 0.37, "mean_states_per_eV_per_atom_in_ranges_from_the_fermi_level": {"−1.5 to 0 eV": 0.79, "−0.3 to 0 eV": 0.37, "0 to 0.3 eV": 0.37, "0 to 1.5 eV": 0.31}, "shares_at_the_fermi_level_percent": {"Pt 5d": 48, "Au 5d": 17, "the rest": 34}, "states_at_the_fermi_level_per_eV_per_atom_of_its_element": {"Pt 5d": 0.72, "Au 5d": 0.085}}, "ground_state": {"method": "r²SCAN", "program": "our DFT code", "energy_above_hull_meV_per_atom": 10, "magnetic_order": "none"}, "notes_on_the_results": {"notes": ["Within 1.5 eV of the Fermi level the density of states, per eV and atom and averaged over about 0.1 eV, is highest (1.35) at −0.85 eV. Within 1.5 eV of the Fermi level it is lowest (0.27) at the upper end of that range."]}, "run_times": {"this_property": ["Our DFT code, r²SCAN single point with density of states (4 atoms, 14×14×14 k-mesh, 26×26×26 k-mesh for the density of states): 23 s on 16 vCPUs (AMD EPYC)."]}}